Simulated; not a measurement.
{"formula": "Ba2ZrSe4", "space_group": "P2_1/m", "property": "spin–orbit splittings at the band edges", "method": {"name": "r²SCAN with spin–orbit coupling", "program": "dft", "known_error": "In our tests on 11 semiconductors with no atom heavier than tellurium, r²SCAN's split-off energies were typically 5% under the measured ones (in Carrier and Wei, arXiv:cond-mat/0403409), while its gaps are usually too narrow, and its spin splittings have had only one test against measurement (Sakano et al., arXiv:1205.3005)."}, "notes": ["The bands, and so the gap, were made self-consistent with spin–orbit coupling, with no atom moved.", "The crystal has an inversion, which with time reversal keeps every level twofold, so no band's spins are split.", "Coordinates of k are in the reciprocal axes of the conventional cell.", "The remaining notes are on the crystal's structure and ground state.", "The gap in r²SCAN+rVV10 is typically 20 to 30% too narrow, by our tests."], "caution": "The crystal's structure or ground state is in some doubt; see the notes after the results.", "structure": {"cell": {"a": 7.429, "b": 7.198, "c": 9.171, "beta": 108.77}, "sites": [["Ba", "2e", 0.213, 0.25, 0.0503], ["Ba", "2e", 0.2724, 0.25, 0.5678], ["Zr", "2e", 0.7715, 0.25, 0.2004], ["Se", "2e", 0.572, 0.25, 0.376], ["Se", "2e", 0.5921, 0.25, 0.9168], ["Se", "4f", 0.0061, 0.5118, 0.2648]], "relaxed_in": "r²SCAN+rVV10", "starting_structure": "a calculated one from the Alexandria database"}, "values": {"r²SCAN_gap_without_the_coupling_eV": 2.35, "r²SCAN_gap_with_the_coupling_eV": 2.33, "valence_top_at": "zone-boundary point k = (0.5, 0, 0)", "conduction_bottom_at": "zone-boundary point k = (0.5, 0, 0)", "valence_spin_splitting_meV": 0, "valence_spin_splitting_coefficient_α_eV_Å": 0, "conduction_spin_splitting_meV": 0, "conduction_spin_splitting_coefficient_α_eV_Å": 0}, "ground_state": {"method": "r²SCAN+rVV10", "program": "dft", "energy_above_hull_meV_per_atom": 96, "magnetic_order": "none"}, "notes_on_the_results": {"notes": ["Without the coupling, neither edge is a threefold level that lies clear of the other bands, so no split-off energy is given.", "The remaining notes are on the crystal's structure and ground state.", "Another structure of this formula, one built by analogy with a form of Ba₂ZrS₄, in space group I4/mmm, lies 49 meV per atom below the crystal."]}, "run_times": {"this_property": ["r²SCAN single point (14 atoms, 24 k-points): 13 s on 4 vCPUs (AMD EPYC).", "r²SCAN single point (14 atoms, 90 k-points): 11 s on 16 vCPUs (AMD EPYC).", "r²SCAN single point with band energies (14 atoms, 24 k-points, bands at 76 k-points): 18 s on 16 vCPUs (AMD EPYC).", "r²SCAN single point with band energies (14 atoms, 24 k-points, bands at 17 k-points): 23 s on 4 vCPUs (AMD EPYC).", "r²SCAN+SOC single point with band energies (14 atoms, 24 k-points, with a search for the band edges over many further k-points): 22 s on 16 vCPUs (AMD EPYC).", "Together these used 16 vCPU-minutes."]}}